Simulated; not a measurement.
{"formula": "Li3CaCrN3", "space_group": "R-3", "property": "a calculation that gave no result", "of": {"calculation": "magnetocrystalline anisotropy", "settings": {"functional": "r2SCAN", "self-consistent": false}}, "method": {"name": "magnetocrystalline anisotropy, for the crystal as relaxed in r²SCAN", "program": "dft"}, "notes": ["The remaining notes are on the crystal's structure and ground state.", "r²SCAN can choose the wrong magnetic order, or give one to a crystal that really has none.", "r²SCAN puts the magnetic metals Cr, Fe and Co too low in energy beside many of their compounds, so this crystal's energy above the hull may be too high."], "caution": "The crystal's structure or ground state is in some doubt; see the notes after the results.", "structure": {"cell": {"a": 5.696, "c": 18.429}, "sites": [["Li", "18f", 0.0234, 0.3917, 0.3707], ["Ca", "6c", 0, 0, 0.1623], ["Cr", "6c", 0, 0, 0.4383], ["N", "18f", 0.0055, 0.3012, 0.5872]], "relaxed_in": "r²SCAN", "starting_structure": "a calculated one from the Open Quantum Materials Database"}, "ground_state": {"method": "r²SCAN", "program": "dft", "energy_above_hull_meV_per_atom": 1, "magnetic_order": "antiferromagnetic"}, "notes_on_the_results": {"notes": ["The anisotropy is not settled, since the spins' response to spin–orbit coupling could not be solved in second variation. Self-consistent runs, which don't need that response, weren't made.", "The remaining notes are on the crystal's structure and ground state.", "Without a U, the gap in r²SCAN of a compound with moments on an open d shell can be several times too narrow."]}, "run_times": {"this_calculation": ["r²SCAN single point with force-theorem magnetic anisotropy, stopped by an error (32 atoms, 49 k-points, spin-polarised): 70 s on 16 vCPUs (Intel Xeon).", "r²SCAN single point (32 atoms, 49 k-points, spin-polarised): 18 s on 16 vCPUs (Intel Xeon).", "pymatgen, Ewald sums of magnetic dipoles: 1 s on 4 vCPUs (AMD EPYC).", "Together these used 24 vCPU-minutes."]}}